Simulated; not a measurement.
{"formula": "Ba3Cu2Ga3", "space_group": "C2/m", "property": "optical response and colour of a metal", "method": {"name": "r²SCAN", "program": "dft", "known_error": "In our tests on 21 metals, its reflectance near 633 nm missed the measured one by 4 percentage points in the median, but by 19 to 28 in copper, TiN and AuAl₂, and in an earlier test by 38 in VN."}, "notes": ["The spectrum is that of independent particles, without local fields or spin–orbit coupling. The free electrons' damping isn't calculated, but taken as 0.1 eV. The transitions between bands are smeared by 0.1 eV, and their lifetimes, which would smooth peaks and dips, are left out.", "A reflectance is a flat surface's at normal incidence, and the colour is that of its mirror reflection in daylight. They and ε are means over polarisations. The film is free-standing and has that mean ε, and the sunlight is AM1.5G. The sphere is far smaller than the wavelength, and a value for a range is a mean over photon energy.", "r²SCAN puts the filled d bands of Cu too high, so any transitions from them begin too low, in a true metal by some tenths of an eV.", "The lowest plasmon is taken as the first energy at which ε₁ rises through zero with an ε₂ under 2, or under 5 if that zero is sharp. The strongest peak of energy loss can lie far higher. Over 8 eV ε₁ often grazes zero, so the plasmon can be many eV wide, and another zero could have counted. Its energy hasn't been tested against measurement."], "values": {"unscreened_plasma_energy_of_free_electrons_eV": 3.03, "least_unscreened_plasma_energy_over_polarisations_eV": 2.24, "polarisation_of_plasmon_and_onset": "in the direction in which the crystal conducts best", "lowest_plasmon_eV": 9.63, "interband_onset_eV": null, "reflectance_percent": {"450 nm": 45, "550 nm": 59, "633 nm": 59, "650 nm": 59}, "permittivity_at_633_nm": {"ε1": -5.9, "ε2": 14}, "interband_ε2": {"0.5 eV": 61, "0.75 eV": 41, "1 eV": 27, "1.25 eV": 23, "1.5 eV": 18, "2 eV": 14, "3 eV": 5.3, "5 eV": 4.2}, "plasmonic_quality_−ε1/ε2_at_633_nm": 0.41, "colour_CIELAB": {"L*": 81, "a*": -5, "b*": 12, "C*": 13}, "sunlight_absorbed_by_an_opaque_piece_percent": 41, "daylight_through_a_10_nm_film_percent": 37, "width_of_hyperbolic_range_eV": 0.0, "absorption_of_a_small_sphere_in_water_um2_per_um3": {"400 to 700 nm": 32, "700 to 1350 nm": 6.6}, "mean_interband_ε2_from_800_to_2500_nm": 32}, "structure": {"cell": {"a": 18.286, "b": 4.275, "c": 5.908, "beta": 98.18}, "sites": [["Ba", "2a", 0, 0, 0], ["Ba", "4i", 0.1503, 0, 0.5477], ["Cu", "4i", 0.2206, 0, 0.062], ["Ga", "2d", 0, 0.5, 0.5], ["Ga", "4i", 0.3431, 0, 0.9375]], "relaxed_in": "r²SCAN", "starting_structure": "a calculated one from the Alexandria database"}, "ground_state": {"method": "r²SCAN", "program": "dft", "energy_above_hull_meV_per_atom": 66, "magnetic_order": "none"}, "notes_on_the_results": {"notes": ["The free electrons' plasma energy is 3.03 eV (3.8 along b, 2.9 at 5° from a and 2.2 nearly perpendicular to the ab plane). The plasmon is given for light polarised in the direction in which the crystal conducts best. That polarisation's ε₁ first rises through zero at 3.04 eV, but with an ε₂ of 4.5 that is too damped to count as a plasmon. With such a loss a zero counts only if its width is under a fifth of its energy, and this one's width is 0.91 eV. The lowest zero that is sharp, or has little loss, is the plasmon at 9.63 eV.", "Up to 8 eV, the mean ε₂ of the transitions between bands has a local peak of 7.2 at 4.0 eV. For light polarised in the direction in which the crystal conducts best, the ε₂ of the transitions between bands is already over 1 at 0.3 eV, the lowest energy that is looked at, so no onset is given. A clear window, in which it stays under 1 just above the plasmon, is looked for only where the plasmon lies under 5 eV.", "At 633 nm, depending on the polarisation, the reflectance runs from 55 to 62%, a contrast of 7 points.", "The absorption of a small sphere of it in water has no strong, clear peak between 0.5 and 5 eV, but rises to 116 μm² per μm³ by 5 eV. The sphere's plasmon needs ε₁ near −3.5 and a small ε₂.", "From 2.86 eV to 4.26 eV, ε₁ is negative for one polarisation and positive for another, and that is the widest of several such stretches. But to count as hyperbolic it has to be larger in size than ε₂ in both, and no such range is 0.05 eV wide. Within that stretch it comes nearest at 3.32 eV, where ε is −2.1 + 5.5i at 24° from a and 1.4 + 6.2i along b."]}, "run_times": {"this_property": ["r²SCAN single point with independent-particle optics (8 atoms, 240 k-points, 120-point k-mesh for the optics, 133 bands, k·p interpolation between the k-points): 1.9 min on 4 vCPUs (AMD EPYC)."]}}